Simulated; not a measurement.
{"formula": "Sr5BiNi2O10", "space_group": "I4/mmm", "property": "Bader charges", "method": {"name": "r²SCAN+U (U = 2.4 eV on Ni), with Bader's analysis of the density", "program": "our DFT code", "known_error": "In our tests on over 100 crystals, our DFT code's and VASP's mean charges of an element differed by 0.01 e in the median, and by about 0.3 e at most, in perchlorates, where our DFT code's match a calculation with all the electrons."}, "notes": ["Sites are numbered by element in the order of the structure's list, and are given only where an element's atoms differ by 0.05 e or more.", "A Bader charge is not an oxidation state: in a salt it's usually smaller, and in an alloy it also counts how the atoms share the space.", "Our own script averages the atoms' charges, and gives any maximum of the density on a bond between two like atoms of a non-metal or metalloid to those atoms.", "Electrons between the atoms, as in an electride, count as an atom's unless the density has a maximum there.", "The values leave out spin–orbit coupling.", "The remaining notes are on the crystal's structure and ground state.", "r²SCAN+U can choose the wrong magnetic order, or give one to a crystal that really has none."], "caution": "The crystal's structure or ground state is in some doubt; see the notes after the results.", "values": {"mean_charges_e": {"Sr": 1.58, "Bi": 1.74, "Ni": 1.45, "O": -1.25}, "charges_of_unlike_sites_e": {"O1": -1.37, "O2": -1.28, "O3": -1.25, "O4": -1.19}, "mean_basin_volumes_Å3": {"Sr": 15.8, "Bi": 20.5, "Ni": 7.2, "O": 13.5}}, "structure": {"cell": {"a": 5.312, "c": 17.667}, "sites": [["Sr", "2a", 0, 0, 0], ["Sr", "8g", 0, 0.5, 0.151], ["Bi", "2b", 0, 0, 0.5], ["Ni", "4e", 0, 0, 0.2463], ["O", "4c", 0, 0.5, 0], ["O", "4e", 0, 0, 0.1353], ["O", "4e", 0, 0, 0.3751], ["O", "8f", 0.25, 0.25, 0.25]], "relaxed_in": "r²SCAN+U (U = 2.4 eV on Ni)", "starting_structure": "a calculated one from the Materials Project"}, "ground_state": {"method": "r²SCAN+U", "program": "our DFT code", "energy_above_hull_meV_per_atom": 67, "magnetic_order": "ferromagnetic"}, "notes_on_the_results": {"notes": ["The remaining notes are on the crystal's structure and ground state.", "The crystal comes out as a metal with its U, which suits insulators: a U favours moments, and an order of charges or orbitals that would open a gap can be missed."]}, "run_times": {"this_property": ["Our DFT code, r²SCAN+U single point with Bader charges (18 atoms, 392 k-points, spin-polarised): 33 s on 16 vCPUs (AMD EPYC)."]}}